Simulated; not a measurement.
{"material": "amorphous SiO₂/largely crystalline HfO₂ with an oxide layer of 75% Ti and 25% V", "family": "dipole layers between amorphous silica and largely crystalline hafnia", "design": {"dopant": "V", "codopant": "Ti", "share": 75}, "added_cations_1e14_per_cm2": {"Ti": 5.44, "V": 1.81}, "method": "Learned potentials made this structure. NEP89 quenched the two films, and PET-MAD relaxed them, and then, with every mass set to 25 u, melted the middle of the stack at 5000 K, held it at 3200 K for 4.5 ps, cooled it to 1400 K in 9 ps and then to 100 K, and relaxed it. r²SCAN at 500 eV (PAW, Γ point, dipole correction) then relaxed it for up to 12 steps, towards 0.12 eV/Å. Atoms tagged 0 stayed where the potentials put them, and those tagged 2 moved as one body. The undoped stacks' and crystalline oxides' values were calculated beforehand in the DFT code, with the same PAW files. A threshold shift is the vacuum step of a blank, which is the same stack with a layer of HfO₂, less this stack's.", "check_against_measurements": "This method missed its check: for six elements, differences between mean shifts were 0.32 V off, where 0.25 was allowed and predicting no change gives 0.44. That supports a large change's direction, and not its size. The other quantities are unchecked. Measured with Ti alone, in other stacks: about +0.25 V for 1 nm of its oxide (Maeng et al., Applied Physics Letters 96, 082905, 2010). No measured shift was compared for V.", "limits": "There is no silicon channel, gate metal or fixed charge, and the layer was put at the interface by hand. The potentials have no explicit long-range electrostatics. PET-MAD's energies favour large dipoles more than r²SCAN's do, so it probably exaggerates differences between layers. The slab's free faces can set its gap. The melt's height is fixed by an assumed volume for each oxide, which the added thickness mostly repeats.", "note": "This is one small glass. Its step scatters from glass to glass by 0.6 to 1.2 V, depending on the layer, so only the mean of many is a prediction. A state's shares are as the DFT code divides it among the atoms, and another division would give other shares.", "zero_of_the_shifts": "The blank only adds HfO₂ to HfO₂, which should shift nothing, yet its vacuum step lies 0.26 ± 0.05 V from that of the stack with no layer, for an unknown cause. So the zero of these shifts is unsure by about that much, and those from the blank were mostly more negative than the measured ones. This layer's mean shift is negative from the blank and positive from the stack with no layer, so the calculation doesn't show which way it moves a threshold.", "threshold_shift_of_all_cells_V": {"mean": -0.18, "standard_error": 0.066, "cells": 126, "mean_from_the_stack_with_no_layer": 0.095}, "r2SCAN": {"vacuum_step_hafnia_less_silica_eV": -1.237, "slab_gap_eV": 2.563, "highest_filled_state_shares": {"Si": 0.0, "O": 0.95, "Hf": 0.05, "Ti": 0.0, "V": 0.0}, "lowest_empty_state_shares": {"Si": 0.0, "O": 0.22, "Hf": 0.02, "Ti": 0.06, "V": 0.71}, "threshold_shift_V": -0.695, "largest_force_left_eV_per_angstrom": 0.482, "dopants": {"Ti": {"effective_coordination_number": 4.08, "oxygen_bond_angstrom": 1.843, "share_of_its_oxygens_on_Si": 0.42, "share_of_its_oxygens_on_Hf": 0.46}, "V": {"effective_coordination_number": 4.27, "oxygen_bond_angstrom": 1.754, "share_of_its_oxygens_on_Si": 0.11, "share_of_its_oxygens_on_Hf": 0.67}}, "Si_O_Si_bridges": 42, "oxygens_on_one_Si": 13, "O_O_bonds": 0}, "structure_from_the_learned_potentials": {"cell_angstrom": [10.5, 10.5, 29.0], "elements": "Si O O O O Si Si O O O Si O Si O O Si Si O Si Si O O O O O O O Si O O Si O O O O O O O Si O Si Si O O Si O Si O O O O Si O O O O Si O O O Si O O Si O O Si O O Si Si Si O Hf Hf O O O O O O O O Hf O Hf O O O O O Hf O Hf O Hf O O O O O Hf Hf O O Hf Hf O O O O O Hf Hf O O O O Hf Hf O O O O Hf Hf O O O O Hf Hf O O Hf Hf O Hf Hf O O O Hf O O O O O O Ti O O O O O O O Ti V O O O Ti V O Ti O Ti Ti", "tags": "0000010110110111001010101011001011000011011001010110110111100001101001002212221211111122212121211221211122121112221111221221121112222221122122111111111111111111111111111", "positions_angstrom": [[2.89, 8.423, 5.726], [7.888, 6.806, 6.074], [8.286, 2.009, 7.052], [9.665, 8.575, 5.578], [4.387, 8.602, 5.151], [4.089, 10.253, 16.791], [6.776, 9.222, 8.608], [4.248, 3.774, 9.503], [2.23, 5.904, 13.034], [8.072, 8.752, 7.744], [0.327, 8.581, 10.646], [9.737, 7.514, 10.074], [1.938, 3.24, 6.793], [7.291, 0.0, 9.446], [2.001, 4.855, 18.167], [9.338, 5.947, 9.791], [1.843, 8.073, 8.267], [3.144, 2.26, 6.314], [5.073, 8.591, 11.223], [1.388, 6.0, 6.268], [6.036, 2.079, 10.388], [4.971, 0.527, 5.561], [3.089, 1.712, 10.5], [1.742, 9.541, 5.369], [3.837, 7.517, 11.282], [8.966, 5.626, 8.262], [0.096, 4.959, 10.061], [2.307, 10.183, 14.311], [0.643, 9.047, 7.726], [0.4, 2.81, 6.489], [10.097, 1.166, 10.126], [2.182, 4.626, 6.03], [4.701, 1.738, 12.728], [7.001, 4.563, 15.864], [7.006, 9.18, 5.316], [5.868, 2.868, 6.005], [1.496, 6.551, 7.799], [10.315, 5.756, 5.97], [3.671, 0.875, 11.793], [6.036, 8.39, 9.88], [8.16, 8.385, 6.149], [7.237, 1.048, 10.664], [5.278, 8.81, 20.082], [10.125, 0.452, 6.098], [8.85, 5.644, 6.639], [0.555, 2.292, 10.763], [0.329, 9.528, 6.188], [1.75, 8.337, 9.836], [4.987, 1.571, 8.065], [8.67, 1.764, 10.567], [4.377, 10.081, 11.131], [9.874, 1.693, 7.07], [10.332, 10.128, 10.58], [6.999, 0.664, 12.214], [2.157, 7.042, 5.291], [8.768, 9.744, 15.889], [6.308, 1.889, 13.111], [2.168, 4.025, 11.17], [8.154, 5.467, 10.786], [5.635, 9.435, 7.481], [4.702, 1.822, 6.472], [6.578, 3.609, 8.367], [3.113, 8.473, 7.343], [0.507, 3.872, 11.17], [8.276, 7.009, 16.596], [1.97, 3.516, 8.378], [2.772, 3.2, 9.841], [10.328, 1.296, 8.555], [8.047, 4.34, 6.175], [5.433, 2.767, 9.091], [7.188, 3.207, 6.897], [5.518, 9.542, 5.867], [3.545, 2.163, 22.022], [0.044, 0.692, 23.415], [1.099, 4.318, 16.412], [7.04, 2.162, 22.026], [5.29, 4.65, 23.791], [5.295, 7.091, 23.842], [5.382, 3.74, 20.151], [5.296, 9.899, 23.788], [8.813, 6.058, 19.532], [3.38, 0.186, 15.4], [1.871, 6.085, 20.398], [3.446, 0.446, 19.928], [7.358, 0.976, 17.949], [0.166, 4.866, 19.627], [0.041, 4.69, 21.834], [0.039, 7.414, 22.029], [0.05, 9.941, 21.83], [4.626, 3.854, 14.272], [1.797, 9.896, 23.786], [8.908, 7.709, 18.303], [3.542, 4.691, 21.836], [3.349, 4.203, 19.492], [0.042, 2.165, 22.028], [7.174, 4.854, 19.739], [1.662, 8.714, 20.063], [3.543, 7.411, 22.032], [8.79, 4.65, 23.79], [5.549, 0.938, 19.877], [7.047, 7.409, 22.023], [5.033, 4.928, 15.845], [5.575, 2.336, 18.353], [3.194, 10.203, 18.119], [1.797, 1.838, 23.838], [3.545, 0.692, 23.413], [2.758, 4.152, 13.874], [8.789, 7.094, 23.849], [2.994, 8.664, 13.979], [10.096, 5.18, 15.555], [10.217, 3.814, 17.924], [3.549, 9.936, 21.831], [7.043, 5.944, 23.419], [8.791, 3.28, 22.317], [3.494, 7.182, 18.525], [0.809, 8.223, 12.144], [2.462, 0.473, 12.87], [0.143, 1.058, 17.987], [7.042, 0.694, 23.417], [8.792, 8.53, 22.314], [4.614, 4.041, 17.604], [1.79, 4.646, 23.79], [8.797, 9.903, 23.782], [1.632, 3.518, 20.273], [8.978, 2.274, 18.4], [1.792, 8.527, 22.314], [5.247, 0.904, 16.87], [1.613, 0.841, 20.299], [4.67, 8.734, 16.686], [5.29, 1.843, 23.844], [5.292, 3.282, 22.317], [5.296, 8.528, 22.315], [1.786, 7.088, 23.844], [7.043, 9.94, 21.833], [0.038, 5.942, 23.42], [7.169, 10.191, 19.712], [1.554, 3.047, 14.943], [1.793, 3.28, 22.314], [3.54, 5.942, 23.422], [3.573, 2.262, 19.019], [8.791, 1.842, 23.844], [7.044, 4.687, 21.835], [0.089, 10.271, 19.683], [7.26, 3.495, 18.283], [5.389, 6.76, 15.069], [10.072, 4.077, 12.454], [10.198, 9.257, 17.839], [0.406, 6.806, 18.392], [9.089, 1.563, 16.219], [2.475, 7.528, 12.505], [8.943, 3.57, 20.168], [6.719, 1.66, 14.659], [8.88, 0.888, 19.938], [6.077, 6.315, 18.835], [8.86, 8.825, 20.148], [2.824, 5.197, 15.571], [8.09, 5.866, 13.607], [8.352, 5.659, 15.439], [1.918, 7.223, 19.182], [5.659, 8.454, 12.742], [7.024, 3.287, 12.662], [7.062, 8.788, 18.242], [5.331, 7.9, 18.496], [10.106, 0.107, 16.404], [0.861, 10.298, 15.078], [7.184, 0.495, 15.966], [6.43, 9.595, 15.1], [5.183, 8.416, 14.561], [8.255, 4.61, 12.398]]}, "structure_after_r2SCAN": {"cell_angstrom": [10.5, 10.5, 29.0], "elements": "Si O O O O Si Si O O O Si O Si O O Si Si O Si Si O O O O O O O Si O O Si O O O O O O O Si O Si Si O O Si O Si O O O O Si O O O O Si O O O Si O O Si O O Si O O Si Si Si O Hf Hf O O O O O O O O Hf O Hf O O O O O Hf O Hf O Hf O O O O O Hf Hf O O Hf Hf O O O O O Hf Hf O O O O Hf Hf O O O O Hf Hf O O O O Hf Hf O O Hf Hf O Hf Hf O O O Hf O O O O O O Ti O O O O O O O Ti V O O O Ti V O Ti O Ti Ti", "tags": "0000010110110111001010101011001011000011011001010110110111100001101001002212221211111122212121211221211122121112221111221221121112222221122122111111111111111111111111111", "positions_angstrom": [[2.89, 8.423, 5.726], [7.888, 6.806, 6.074], [8.286, 2.009, 7.052], [9.665, 8.575, 5.578], [4.387, 8.602, 5.151], [4.536, 10.273, 16.493], [6.776, 9.222, 8.608], [4.259, 3.779, 9.492], [2.75, 5.68, 12.889], [8.072, 8.752, 7.744], [0.448, 8.518, 10.682], [9.881, 7.471, 10.037], [1.938, 3.24, 6.793], [7.223, -0.031, 9.536], [2.588, 4.879, 17.8], [9.444, 5.926, 9.758], [1.843, 8.073, 8.267], [3.144, 2.26, 6.314], [5.208, 8.563, 11.119], [1.388, 6.0, 6.268], [6.052, 2.107, 10.363], [4.971, 0.527, 5.561], [3.121, 1.609, 10.303], [1.742, 9.541, 5.369], [3.93, 7.56, 11.191], [8.966, 5.626, 8.262], [0.17, 4.888, 10.041], [2.695, 10.045, 14.105], [0.643, 9.047, 7.726], [0.4, 2.81, 6.489], [10.112, 1.081, 10.134], [2.182, 4.626, 6.03], [4.578, 1.982, 12.543], [7.658, 4.504, 15.507], [7.006, 9.18, 5.316], [5.868, 2.868, 6.005], [1.496, 6.551, 7.799], [10.315, 5.756, 5.97], [3.792, 0.849, 11.592], [6.111, 8.26, 9.782], [8.16, 8.385, 6.149], [7.193, 1.045, 10.757], [5.866, 8.807, 19.74], [10.125, 0.452, 6.098], [8.85, 5.644, 6.639], [0.582, 2.207, 10.764], [0.329, 9.528, 6.188], [1.843, 8.36, 9.822], [4.987, 1.571, 8.065], [8.693, 1.62, 10.654], [4.647, 10.114, 11.008], [9.874, 1.693, 7.07], [10.426, 10.058, 10.604], [6.827, 0.853, 12.31], [2.157, 7.042, 5.291], [9.208, 9.699, 15.709], [6.251, 2.239, 13.178], [2.228, 3.892, 11.159], [8.226, 5.515, 10.726], [5.635, 9.435, 7.481], [4.702, 1.822, 6.472], [6.578, 3.609, 8.367], [3.113, 8.473, 7.343], [0.558, 3.782, 11.158], [8.84, 6.961, 16.353], [1.97, 3.516, 8.378], [2.8, 3.144, 9.775], [10.328, 1.296, 8.555], [8.047, 4.34, 6.175], [5.442, 2.768, 9.077], [7.188, 3.207, 6.897], [5.518, 9.542, 5.867], [4.131, 2.192, 21.679], [0.63, 0.721, 23.072], [1.711, 4.302, 16.036], [7.626, 2.191, 21.684], [5.875, 4.679, 23.449], [5.881, 7.12, 23.5], [5.962, 3.763, 19.825], [5.882, 9.928, 23.445], [9.409, 6.071, 19.208], [3.856, 0.146, 15.063], [2.444, 6.096, 20.05], [3.987, 0.499, 19.608], [7.848, 0.997, 17.672], [0.752, 4.871, 19.267], [0.627, 4.719, 21.492], [0.625, 7.443, 21.687], [0.635, 9.97, 21.488], [5.328, 3.52, 14.118], [2.383, 9.925, 23.443], [9.487, 7.725, 18.015], [4.128, 4.72, 21.493], [3.925, 4.252, 19.151], [0.628, 2.194, 21.686], [7.768, 4.865, 19.409], [2.246, 8.729, 19.726], [4.128, 7.44, 21.689], [9.376, 4.679, 23.448], [6.097, 0.95, 19.61], [7.633, 7.438, 21.681], [5.668, 4.856, 15.596], [6.136, 2.342, 18.087], [3.644, 10.214, 17.818], [2.382, 1.867, 23.495], [4.131, 0.721, 23.07], [3.4, 3.852, 13.502], [9.374, 7.123, 23.507], [3.259, 8.502, 13.875], [10.797, 5.3, 15.206], [10.805, 3.817, 17.54], [4.134, 9.965, 21.488], [7.629, 5.973, 23.076], [9.377, 3.309, 21.974], [4.09, 7.147, 18.212], [0.948, 8.034, 12.139], [2.671, 0.27, 12.642], [0.672, 1.07, 17.638], [7.627, 0.723, 23.075], [9.378, 8.559, 21.972], [5.233, 4.079, 17.327], [2.376, 4.675, 23.448], [9.382, 9.932, 23.44], [2.217, 3.554, 19.922], [9.526, 2.3, 18.038], [2.378, 8.556, 21.972], [5.7, 0.887, 16.643], [2.163, 0.887, 19.984], [5.148, 8.761, 16.4], [5.876, 1.872, 23.502], [5.877, 3.311, 21.974], [5.881, 8.557, 21.973], [2.372, 7.118, 23.501], [7.629, 9.969, 21.491], [0.624, 5.971, 23.077], [7.72, 10.212, 19.388], [2.052, 2.973, 14.548], [2.379, 3.309, 21.972], [4.125, 5.971, 23.079], [4.133, 2.297, 18.694], [9.376, 1.872, 23.501], [7.63, 4.716, 21.493], [0.654, 10.316, 19.365], [7.823, 3.508, 17.958], [5.964, 6.733, 14.994], [10.142, 4.033, 12.434], [10.799, 9.248, 17.544], [0.994, 6.836, 18.053], [9.525, 1.539, 15.923], [2.662, 7.369, 12.463], [9.537, 3.593, 19.813], [7.046, 1.761, 14.587], [9.436, 0.913, 19.592], [6.678, 6.323, 18.505], [9.424, 8.854, 19.82], [3.555, 4.951, 15.21], [8.495, 6.085, 13.447], [8.993, 5.666, 15.165], [2.504, 7.244, 18.842], [5.902, 8.382, 12.571], [7.15, 3.422, 12.459], [7.624, 8.801, 17.907], [5.923, 7.902, 18.159], [10.573, 0.042, 16.16], [1.284, 10.2, 14.884], [7.672, 0.543, 15.716], [6.929, 9.606, 14.808], [5.707, 8.387, 14.424], [8.402, 4.709, 12.325]]}, "run_times": ["melt and quench of 2 cells with the learned potential PET-MAD, 64 runs (169 atoms): 1,965 to 6,290 s each on 4 vCPUs (AMD EPYC, Intel Xeon).", "r²SCAN relaxation, 128 runs (169 atoms): 113 to 1,026 s each on 16 vCPUs (AMD EPYC, Intel Xeon).", "HSE06 single point, 4 runs (169 atoms): 698 to 1,092 s each on 16 vCPUs (AMD EPYC, Intel Xeon)."]}